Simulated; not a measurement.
{"formula": "Ca2Pd6BAs", "space_group": "Pmmn", "property": "Bader charges", "method": {"name": "r²SCAN, with Bader's analysis of the density", "program": "our DFT code", "known_error": "In our tests on over 100 crystals, our DFT code's and VASP's mean charges of an element differed by 0.01 e in the median, and by about 0.3 e at most, in perchlorates, where our DFT code's match a calculation with all the electrons."}, "notes": ["Sites are numbered by element in the order of the structure's list, and are given only where an element's atoms differ by 0.05 e or more.", "A Bader charge is not an oxidation state: in a salt it's usually smaller, and in an alloy it also counts how the atoms share the space.", "Our own script averages the atoms' charges, and gives any maximum of the density on a bond between two like atoms of a non-metal or metalloid to those atoms.", "Electrons between the atoms, as in an electride, count as an atom's unless the density has a maximum there."], "structure": {"origin_choice": 2, "cell": {"a": 5.732, "b": 8.647, "c": 7.095}, "sites": [["Ca", "4e", 0.25, 0.0355, 0.2155], ["Pd", "4e", 0.25, 0.0083, 0.6589], ["Pd", "4f", 0.5023, 0.25, 0.9009], ["Pd", "4f", 0.5133, 0.25, 0.4952], ["B", "2a", 0.25, 0.25, 0.6914], ["As", "2b", 0.25, 0.75, 0.8161]], "relaxed_in": "r²SCAN", "starting_structure": "a calculated one from the Alexandria database"}, "values": {"mean_charges_e": {"Ca": 1.44, "Pd": -0.45, "B": 0.19, "As": -0.35}, "charges_of_unlike_sites_e": {"Pd1": -0.4, "Pd2": -0.58, "Pd3": -0.38}, "mean_basin_volumes_Å3": {"Ca": 13.6, "Pd": 20.5, "B": 6.2, "As": 19.5}}, "ground_state": {"method": "r²SCAN", "program": "our DFT code", "energy_above_hull_meV_per_atom": 40, "magnetic_order": "none"}, "run_times": {"this_property": ["Our DFT code, r²SCAN single point with Bader charges (20 atoms, 240 k-points): 56 s on 16 vCPUs (Intel Xeon)."]}}